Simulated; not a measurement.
{"film": "Rh", "face": "Rh(211)", "precursor": "Rh(CH2CHCH2)(CO)2", "co_reactants": ["H2O"], "about": "A calculated cycle of thermal atomic layer deposition (ALD), in growth on one face of the film itself, so it says nothing of nucleation on another material. Its values are calculated, and use a measurement only where they say so. The precursor and the process may never have been tried, and volatility wasn't calculated. * marks an adsorbed species, (g) a gas and (s) a solid. Formulas show which atoms are joined, and no multiple bonds.", "caveat": "In rev-vdW-DF2's tests of this slab with Cl, CO and an adatom, a finer k-mesh than the energies' moved an energy of adsorption by up to 0.02 eV (1.3%), a wider cell (where the site was the same) by 0.006 eV (0.4%), and more held layers by 0.03 eV (1.7%), where the percentages are of those energies' mean size. The clean slab has no moment in rev-vdW-DF2, but r²SCAN+rVV10 has a magnetic state that is 2 meV an atom lower, which isn't used.", "series": ["Thermal ALD on Rh(211) with H2O, in which the metal's precursor changes", "Thermal ALD on Rh(211) from Rh(CH2CHCH2)(CO)2, in which the co-reactant changes", "Thermal ALD from Rh(CH2CHCH2)(CO)2 and H2O, in which the film or its face changes"], "conditions": "Rh(CH2CHCH2)(CO)2 at 10 Pa for 2 s, then H2O at 100 Pa for 10 s, each followed by 5 s in vacuum.", "method": {"slab": "The slab was cut from the crystal at rev-vdW-DF2's lattice (a = 3.811 Å), and is 8.4 Å thick, with its lowest 50% of atoms held. It has (111) terraces three atoms wide, between (100) steps.", "dft": "Plane-wave PAW DFT in our DFT code. Each adsorbed fragment and each step was calculated alone on a slab about 11 to 14 Å wide. Learned potentials proposed poses and paths, and rev-vdW-DF2 gave the structures and the adsorbates' harmonic vibrations. r²SCAN+rVV10, optB88-vdW and RPBE are single points on those. optB88-vdW is close kin to rev-vdW-DF2, so their agreement shows little. RPBE has no dispersion, and can leave a molecule unbound on those structures, which acts as a false barrier to its landing, so its kinetics means little for bulky precursors.", "network": "The steps were listed by rule: the loss of each ligand, the scissions of small fragments, chosen transfers of H and of ligands, and the ways to volatile products. A step outside that list may be faster. A metal complex or silane that any of our cycles doses is taken only in the pose in which it lands, even where a step makes it on the face. Some have a form that is lower by 0.2 to about 2 eV, so such a step can be far too slow. A larger ligand breaks down only by the one or two routes that a rough search with the learned potential PET-MAD found easiest, and takes H in one order. That choice matters: for one Ru precursor, adding other cycles' carbon fragments cut the growth 7 to 600 times, and the precursor's own deposition thousands of times.", "rates": "Harmonic transition-state theory, on the adsorbates' own modes less a saddle's lowest, with those under 50 cm⁻¹ raised to that, and ideal gases with their full entropy. There's no tunnelling, and equivalent paths count once. Diffusion and a molecule's landing in its adsorbed state are assumed to have no barrier. An atom joins or leaves a solid, with no barrier, as a bare adatom. On a flat face a lone one usually lies well above the solid, so the last ligand may leave more easily at a real step or island. A metal atom can also do so with one of the face's O, as at a kink, and in a further run with one halogen. Either can give etching, which may or may not be real. Where DFT's layers of a compound film's own elements, or of Al or Zn, gather into islands, atoms also pass straight between those and the solids, which can speed etching as well as growth, though a step's values are a lone adatom's. Other atoms first have to leave theirs.", "simulation": "Our own mean-field rate equations, with 15 sites a nm² and nothing fitted to measurements, ran from the clean face for up to 100 cycles. Residues can go on building up for thousands, so even a growth that isn't marked as still changing may later fall, or stop. By-products never return, one with a metal, Si or B but no C or H leaves no faster than its vapour pressure in that functional allows (where it isn't also a reactant, and the calculated solids and 100 Pa of O2 can make it up; RPBE's is often many powers of ten above the others', and can give false etching), and the face keeps its structure. In a cycle, residues stay on top and block the face, and a solid that their chemical potentials favour is only noted. The precursor was also run by itself, on the steps that all its cycles on this face share, and once more with its metal's carbides, nitrides, oxides and phosphides free to grow and one atomic layer of the film within reach. Any carbon of its own can also become graphite, with no barrier, in a third such run, and in no other. In those three its own O, and its N except on a nitride, are crowded as its other fragments are. No other solid has a surface of its own, so the model can miss the growth of an oxide that ends a real window. The cycles ended sooner only where they repeated exactly, or were very slow to integrate. Any others are marked as still changing if their deposit varied by over 5% plus 0.005 atoms a nm² in the last 30, unless they swing. A swing's mean can depend on the time steps. Bare foreign adatoms that are under 1e-20 a site name no solid, unless the face also holds islands of them, or bare carbon chains.", "crowding": "A fragment's binding weakens as in DFT's layers of it, or of one with the same two or more atoms other than H, and steeply beyond the densest, which a small cell can make too sharp for a large ligand. Any other, and NH3, is raised by the layer's spreading pressure times its van der Waals footprint, and if it's volatile by at most its binding. Any attraction in DFT's layers is left out, unless single atoms gather into islands. A gas with a calculated vapour pressure counts as volatile above 1e-4 Pa, a sharp switch that can itself start or stop the growth. Only this cycle's own layers lend their curves, so another cycle on this face may crowd the same fragment differently. A molecule that may lie on top of the layer takes almost no room, so one that evaporates slowly can pile up past a layer. A metal complex's saddle is raised as its reactants are, and any other by the mean of its two sides. There are no hydrogen bonds between unlike species, so NH3 and H2O are hindered too much. In 5678 of our rev-vdW-DF2 calculations of a fragment or a saddle in a layer of another, made after this rule was chosen, the mean rise was 0.52 eV, and 0.80 eV by this rule, whose mean error was 0.50 eV (77% of the rises' mean size). 40% of those layers were of O, CO, Cl or F, and 75% on pure metals. A full layer can jam, since a step's products need their whole size in it, which can give a false lack of growth. Growth can be very sensitive to those sizes: making one residue 7% smaller cut one cycle's a hundredfold, and giving fragments that differ only in H their own sizes, in place of one, moved some onsets by over 200 K, in several functionals alike. The model also assumes that H crowds only H, that bare metal atoms crowd only each other, that a co-reactant's own O, N, halogen, Si, B, Al or Zn species crowd only each other (but for O beside a halide or oxide precursor), and that all the rest crowd each other. In DFT's layers those groups do crowd each other. The assumption stands in for a real layer's defects and for reactions on top of it, so the groups' amounts can add up to more than a real face holds. One further run has a single group. Where a layer was calculated in two cells, and its lone fragment binds more strongly in the wider one than in the narrower, that gain is left out, as is any smaller repulsion."}, "checks_against_measurements": ["This model missed our pass mark against published processes (70% of each outcome right, and temperatures within 50 K, better than guessing their median and 75% in order). So did an earlier version, whose cases guided its changes. It ran at its own doses, on flat faces, and is fitted to no case, but wasn't built blind to any. Growth counted, self-limited or not, at any temperature that the paper tried, unless one foreign solid stayed favoured. The figures are rev-vdW-DF2's. Its new cases are too few for a pass. Of 6 processes that grew the metal, it grew it in 3, but all of those are just old cases with one more dose. In 6 that grew an oxide or a nitride, it grew no metal, but nothing else either. For 7 precursors, its temperatures of decomposition were a mean 219 K from the published ones (42% of the absolute temperature; +162 K with its sign), or 120 K (23%; +40 K) if their carbon can become graphite, against 85 K for guessing their median. Many of the published ones are only upper bounds, and one is disputed. On the old cases, which are no test of the changes, it grew the metal in 19 of the 24 that did (RPBE in 4, and rev-vdW-DF2 in 2 if every adsorbate crowds every other), and wrongly in 3 of the 11 that didn't. It was off by 78 K (16%; +58 K) in 18 lowest reported temperatures of growth, against 47 K for guessing, and by 267 K (50%; +255 K) in 8 of decomposition, or 126 K (24%; +37 K) with graphite, against 86 K. Temperatures outside 50 to 650 °C count as those ends, and without graphite 9 of the 15 precursors didn't decompose below 650 °C. Most of the processes that grew the metal burn the ligands of Ru, Rh or Ir, and none confirms the model's growth from a chloride, or of a silicide or an aluminide.", "Against the tabulated enthalpies of 26 whole reactions of 12 precursors (halides, carbonyls and RuO₄), for each molecule of precursor, the mean absolute error was 1.57 eV (47% of the mean size) in rev-vdW-DF2, 1.59 (47%) in r²SCAN+rVV10, 1.94 (57%) in optB88-vdW and 1.76 (52%) in RPBE. Every one was too far uphill in every method, so the methods' spread doesn't show this error. VASP repeated three of them in all but RPBE, and was a further 0.05 to 0.36 eV uphill (2% to 13% of the error). In rev-vdW-DF2, 93 differences between them of over 0.3 eV (5.1 on average) were 15% off, and 95% had the right sign. So rev-vdW-DF2 missed our pass mark (0.5 eV and 15%). For 3 that burn two precursors' ligands, the mean absolute error was 5.53 eV (8.9% of the mean size) in rev-vdW-DF2, 4.46 (7.1%) in r²SCAN+rVV10, 5.67 (9.1%) in optB88-vdW and 4.88 (7.8%) in RPBE. So rev-vdW-DF2 missed our pass mark (the same).", "Against 15 barriers of small molecules on Ru, Rh, Ir and NiAl, derived from measurements (three are those of functionals that match molecular beams, one of them RPBE), the mean absolute error was 0.41 eV (46% of the mean size) in rev-vdW-DF2, 0.50 (55%) in r²SCAN+rVV10, 0.35 (39%) in optB88-vdW and 0.16 (18%) in RPBE. On average rev-vdW-DF2 put the 7 from the gas 0.56 eV (77%) too low, the 5 splittings on the surface 0.29 eV (31%) too low and the 3 recombinations 0.28 eV (22%) too high. In rev-vdW-DF2, 29 differences between them of over 0.2 eV (0.87 on average) were 58% off, and 86% had the right sign. So rev-vdW-DF2 missed our pass mark (0.2 eV and 25%, with differences under 50% off and 85% right in sign). RPBE met it. Trends between faces are barely tested. No measured case had a halogen, a precursor or a large ligand, or was on Mo or a silicide.", "Against 9 binding energies of H, O and small molecules on Ru, Rh and Ir, derived from measurements, the mean absolute error was 0.33 eV (29% of the mean size) in rev-vdW-DF2, 0.49 (43%) in r²SCAN+rVV10, 0.33 (29%) in optB88-vdW and 0.29 (25%) in RPBE. In rev-vdW-DF2, all of them were too strong. RPBE's error is mostly that of NH₃ and two alkanes, which it binds too weakly or not at all. In rev-vdW-DF2, 7 differences between them of over 0.2 eV (0.61 on average) were 25% off, and 100% had the right sign. So rev-vdW-DF2 missed our pass mark (0.2 eV and 25%, with differences under 50% off and 85% right in sign). Trends between faces are barely tested. No measured case had a halogen, a precursor or a large ligand, or was on Mo or a compound."], "this_network": {"fragments": 48, "steps": {"with a saddle": 73, "with no saddle on their lowest proposed path": 3}, "layers": 11}, "how_steps_are_given": "Each functional's list is the reaction energy and the barrier (electronic, in eV), and log10 of the rate constant per second at 200, 300 and 400 °C. All are for the bare face, and count from reactants that lie apart, so crowding changes them. A rate is the constant times each reactant's coverage, and a landing's is for one site at its dose's pressure. The bonds and the prefactor are rev-vdW-DF2's, and the prefactor goes with the electronic barrier at 300 °C. The lists of fastest steps rank only scissions, chosen transfers and desorption, and not additions or most other reverse steps, which may be faster.", "cycle": {"simulation": "rev-vdW-DF2's at 300 °C", "outcome": "self-limited growth", "its last cycle's balance for each Rh atom, to two figures, without traces but with side reactions, which an endless supply of gas can make huge": "Rh(CH2CHCH2)(CO)2(g) + 1.7 H2O(g) → Rh(s) + 0.66 CH3CHCH2(g) + 0.7 CO2(g) + 2.3 CO(g) + 2.2 H2(g)", "route": "One closed route along that cycle's net flows, for one unit of Rh. Others run beside it, so its net reaction needn't be the balance.", "net": {"reaction": "Rh(CH2CHCH2)(CO)2(g) + 1/4 H2O(g) → Rh(s) + 11/12 CH3CHCH2(g) + 9/4 CO(g)", "electronic energy, and free energy at 200, 300 and 400 °C with each gas at 1 bar, in eV": {"rev-vdW-DF2": [1.11, -0.3, -0.57, -0.83], "r²SCAN+rVV10": [1.2, -0.21, -0.48, -0.75], "optB88-vdW": [1.05, -0.36, -0.63, -0.9], "RPBE": [1.18, -0.23, -0.5, -0.76]}, "agreement": "The functionals agree on the sign at 300 °C, where they differ by up to 0.15 eV, or 28% of its mean size.", "by_other_methods": {"about": "Enthalpy at 298 K, partly from measurement. The gases and the solid's free atoms are in each method, in Gaussians, with rev-vdW-DF2's vibrations. The atoms condense by their elements' measured enthalpies of sublimation (CRC Handbook, 2000), and a compound forms from its elements in rev-vdW-DF2. It has no spin–orbit coupling, whose lowering of a heavy atom would put deposition further downhill. No rate or simulation uses it. Against the tabulated enthalpies of 12 reductions of gaseous halides and oxides by H₂, the mean absolute error was 0.46 eV (20% of the mean size) in ωB97M-V, 0.55 (23%) in ωB97M(2) and 0.35 (15%) in CCSD(T). So ωB97M-V missed our pass mark (0.5 eV and 15%). On the 26 reactions by which the slabs' methods were checked, the mean absolute error was 0.72 eV (21% of the mean size) in ωB97M-V, 0.85 (25%) in ωB97M(2) and 0.32 (9.4%) in CCSD(T). On the 3 that burn ligands, the mean absolute error was 1.68 eV (2.7% of the mean size) in ωB97M-V, 1.68 (2.7%) in ωB97M(2) and 0.32 (2.1%) in CCSD(T) (on the 1 that gave a value). No scored case had Rh or Ir.", "enthalpy_at_25_°C_eV": {"CCSD(T)": 0.26, "ωB97M-V": -0.14, "ωB97M(2)": 0.5}}}, "doses": [{"dose": "Rh(CH2CHCH2)(CO)2", "sum": "Rh(CH2CHCH2)(CO)2(g) + 1/2 H* → Rh(s) + 11/12 CH3CHCH2(g) + 2 CO(g) + 1/12 C2* + 1/12 C*", "steps": [{"step": "Rh(CH2CHCH2)(CO)2(g) → Rh(CH2CHCH2)(CO)2*", "rev-vdW-DF2": [-4.3, 0.0, 3.8, 3.7, 3.7], "r²SCAN+rVV10": [-4.9, 0.0, 3.8, 3.7, 3.7], "optB88-vdW": [-4.17, 0.0, 3.8, 3.7, 3.7], "RPBE": [-2.3, 0.0, 3.8, 3.7, 3.7]}, {"step": "Rh(CH2CHCH2)(CO)2* → Rh(CH2CHCH2)(CO)* + CO*", "rev-vdW-DF2": [-0.39, 0.11, 12.1, 12.2, 12.4], "r²SCAN+rVV10": [-0.43, 0.13, 11.8, 12.1, 12.2], "optB88-vdW": [-0.39, 0.06, 12.5, 12.6, 12.7], "RPBE": [-0.48, 0.05, 12.7, 12.8, 12.9], "bonds_at_the_saddle": "Rh–C 2.36 Å", "log10_prefactor": 13.2}, {"step": "Rh(CH2CHCH2)(CO)* → Rh(CH2CHCH2)* + CO*", "rev-vdW-DF2": [-0.05, 0.39, 8.5, 9.2, 9.7], "r²SCAN+rVV10": [-0.01, 0.4, 8.5, 9.2, 9.7], "optB88-vdW": [-0.04, 0.41, 8.3, 9.1, 9.6], "RPBE": [-0.11, 0.48, 7.6, 8.5, 9.1], "bonds_at_the_saddle": "Rh–C 2.44 Å", "log10_prefactor": 12.7}, {"step": "Rh(CH2CHCH2)* → Rh* + CH2CHCH2*", "note": "Its lowest proposed path had no saddle. Any further barrier is the height of a pose on that path over the lowest one.", "rev-vdW-DF2": [-0.13, 0.05, 12.5, 12.7, 12.9], "r²SCAN+rVV10": [-0.11, 0.08, 12.2, 12.5, 12.7], "optB88-vdW": [-0.18, 0.0, 13.0, 13.1, 13.1], "RPBE": [-0.23, 0.0, 13.0, 13.1, 13.1], "log10_prefactor": 13.1}, {"step": "CH2CHCH2* → CH2CHCH* + H*", "times": "1/12", "rev-vdW-DF2": [0.26, 0.68, 6.4, 7.4, 8.2], "r²SCAN+rVV10": [0.17, 0.68, 6.4, 7.4, 8.1], "optB88-vdW": [0.36, 0.76, 5.6, 6.7, 7.6], "RPBE": [0.57, 0.85, 4.6, 5.9, 6.9], "bonds_at_the_saddle": "C–H 1.64 Å", "log10_prefactor": 13.4}, {"step": "CH2CHCH* → CHCHCH* + H*", "times": "1/12", "rev-vdW-DF2": [-0.28, 0.45, 9.7, 10.3, 10.7], "r²SCAN+rVV10": [-0.38, 0.4, 10.2, 10.7, 11.0], "optB88-vdW": [-0.21, 0.57, 8.3, 9.2, 9.7], "RPBE": [-0.09, 0.66, 7.4, 8.4, 9.1], "bonds_at_the_saddle": "C–H 1.45 Å", "log10_prefactor": 14.2}, {"step": "CHCHCH* → CHCHC* + H*", "times": "1/12", "rev-vdW-DF2": [-0.53, 0.21, 12.0, 12.2, 12.4], "r²SCAN+rVV10": [-0.59, 0.19, 12.2, 12.4, 12.5], "optB88-vdW": [-0.47, 0.29, 11.1, 11.5, 11.7], "RPBE": [-0.58, 0.17, 12.5, 12.6, 12.7], "bonds_at_the_saddle": "C–H 1.43 Å", "log10_prefactor": 14.1}, {"step": "CHCHC* → CCHC* + H*", "times": "1/12", "rev-vdW-DF2": [0.36, 0.97, 4.5, 6.1, 7.2], "r²SCAN+rVV10": [0.32, 0.97, 4.5, 6.1, 7.2], "optB88-vdW": [0.46, 1.09, 3.3, 5.1, 6.4], "RPBE": [0.5, 1.13, 2.9, 4.8, 6.1], "bonds_at_the_saddle": "C–H 1.56 Å", "log10_prefactor": 14.7}, {"step": "CCHC* → CHC* + C*", "times": "1/12", "rev-vdW-DF2": [-0.89, 1.06, 2.3, 4.2, 5.6], "r²SCAN+rVV10": [-1.07, 1.0, 3.0, 4.8, 6.0], "optB88-vdW": [-0.8, 1.21, 0.8, 2.9, 4.5], "RPBE": [-0.83, 1.16, 1.3, 3.4, 4.9], "bonds_at_the_saddle": "C–C 1.80 Å", "log10_prefactor": 13.6}, {"step": "CHC* → C2* + H*", "times": "1/12", "rev-vdW-DF2": [0.39, 1.05, 3.4, 5.1, 6.4], "r²SCAN+rVV10": [0.32, 1.05, 3.4, 5.2, 6.4], "optB88-vdW": [0.44, 1.11, 2.7, 4.6, 5.9], "RPBE": [0.48, 1.13, 2.5, 4.5, 5.8], "bonds_at_the_saddle": "C–H 1.56 Å", "log10_prefactor": 14.4}, {"step": "CH2CHCH2* + H* → CH3CHCH2*", "times": "11/12", "rev-vdW-DF2": [0.47, 0.63, 5.9, 7.1, 7.9], "r²SCAN+rVV10": [0.54, 0.69, 5.3, 6.6, 7.5], "optB88-vdW": [0.43, 0.66, 5.6, 6.8, 7.7], "RPBE": [0.37, 0.6, 6.2, 7.4, 8.2], "bonds_at_the_saddle": "C–H 1.38 Å", "log10_prefactor": 12.6}, {"step": "CH3CHCH2* → CH3CHCH2(g)", "times": "11/12", "rev-vdW-DF2": [1.68, 1.68, -0.3, 2.7, 4.8], "r²SCAN+rVV10": [1.95, 1.95, -3.2, 0.3, 2.7], "optB88-vdW": [1.64, 1.64, 0.1, 3.0, 5.0], "RPBE": [0.77, 0.77, 9.4, 10.7, 11.6], "log10_prefactor": 17.4}, {"step": "CO* → CO(g)", "times": "2", "rev-vdW-DF2": [2.17, 2.17, -6.7, -2.8, -0.1], "r²SCAN+rVV10": [2.37, 2.37, -8.8, -4.5, -1.6], "optB88-vdW": [2.11, 2.11, -6.1, -2.3, 0.3], "RPBE": [1.76, 1.76, -2.3, 0.9, 3.0], "log10_prefactor": 16.3}, {"step": "Rh* → Rh(s)", "reaction_energy_eV": {"rev-vdW-DF2": -0.4, "r²SCAN+rVV10": -0.39, "optB88-vdW": -0.38, "RPBE": -0.34}}]}, {"dose": "H2O", "sum": "1/4 H2O(g) + 1/12 C2* + 1/12 C* → 1/4 CO(g) + 1/2 H*", "steps": [{"step": "H2O(g) → H2O*", "times": "1/4", "rev-vdW-DF2": [-0.65, 0.0, 5.3, 5.2, 5.2], "r²SCAN+rVV10": [-0.8, 0.0, 5.3, 5.2, 5.2], "optB88-vdW": [-0.65, 0.0, 5.3, 5.2, 5.2], "RPBE": [-0.23, 0.0, 5.3, 5.2, 5.2]}, {"step": "C2* → 2 C*", "times": "1/12", "rev-vdW-DF2": [-0.57, 1.45, -1.9, 0.8, 2.6], "r²SCAN+rVV10": [-0.72, 1.53, -2.7, 0.1, 2.0], "optB88-vdW": [-0.42, 1.48, -2.2, 0.5, 2.3], "RPBE": [-0.5, 1.4, -1.4, 1.2, 2.9], "bonds_at_the_saddle": "C–C 1.93 Å", "log10_prefactor": 13.5}, {"step": "CO* → CO(g)", "times": "1/4", "values": "as above"}, {"step": "H2O* + O* → 2 OH*", "times": "1/4", "rev-vdW-DF2": [-0.6, 0.07, 11.5, 11.4, 11.3], "r²SCAN+rVV10": [-0.72, 0.03, 11.9, 11.8, 11.6], "optB88-vdW": [-0.62, 0.06, 11.6, 11.5, 11.4], "RPBE": [-0.54, 0.27, 9.4, 9.7, 9.9], "bonds_at_the_saddle": "O–H 1.30 Å, H–O 1.16 Å", "log10_prefactor": 12.0}, {"step": "OH* → H* + O*", "times": "1/2", "rev-vdW-DF2": [0.11, 0.94, 4.9, 6.4, 7.4], "r²SCAN+rVV10": [0.13, 0.99, 4.3, 5.8, 6.9], "optB88-vdW": [0.13, 1.01, 4.1, 5.7, 6.8], "RPBE": [0.14, 1.09, 3.3, 5.0, 6.2], "bonds_at_the_saddle": "O–H 1.46 Å", "log10_prefactor": 14.6}, {"step": "C* + O* → CO*", "times": "1/4", "rev-vdW-DF2": [-0.45, 1.25, -0.7, 1.6, 3.3], "r²SCAN+rVV10": [-0.34, 1.33, -1.5, 1.0, 2.7], "optB88-vdW": [-0.59, 1.19, 0.0, 2.2, 3.7], "RPBE": [-0.75, 1.32, -1.4, 1.0, 2.8], "bonds_at_the_saddle": "C–O 2.04 Å", "log10_prefactor": 12.7}]}]}, "competing_reactions": {"fastest_steps_of_each_reactant_and_ligand": {"Rh(CH2CHCH2)(CO)2*": [{"step": "Rh(CH2CHCH2)(CO)2* → Rh(CO)2* + CH2CHCH2*", "rev-vdW-DF2": [-0.41, 0.04, 12.7, 12.8, 12.9], "r²SCAN+rVV10": [-0.42, 0.09, 12.2, 12.4, 12.5], "optB88-vdW": [-0.42, 0.0, 13.0, 13.1, 13.1], "RPBE": [-0.59, 0.0, 13.0, 13.1, 13.1], "log10_prefactor": 13.2}, {"step": "Rh(CH2CHCH2)(CO)2* → Rh(CH2CHCH2)(CO)* + CO*", "values": "as above"}, {"step": "Rh(CH2CHCH2)(CO)2* → Rh(CH2CHCH)(CO)2* + H*", "rev-vdW-DF2": [-0.11, 0.38, 9.6, 10.2, 10.6], "r²SCAN+rVV10": [-0.14, 0.4, 9.4, 10.0, 10.4], "optB88-vdW": [-0.1, 0.41, 9.3, 9.9, 10.4], "RPBE": [-0.05, 0.44, 9.0, 9.7, 10.2], "log10_prefactor": 13.5}, {"step": "Rh(CH2CHCH2)(CO)2* → Rh(CH2CHCH2)(CO)2(g)", "rev-vdW-DF2": [4.3, 4.3, -27.2, -19.3, -13.7], "r²SCAN+rVV10": [4.9, 4.9, -33.7, -24.6, -18.3], "optB88-vdW": [4.17, 4.17, -25.9, -18.2, -12.8], "RPBE": [2.3, 2.3, -5.9, -1.7, 1.2], "log10_prefactor": 18.5}], "H2O*": [{"step": "H2O* + O* → 2 OH*", "values": "as above"}, {"step": "H2O* → H2O(g)", "rev-vdW-DF2": [0.65, 0.65, 8.3, 9.4, 10.0], "r²SCAN+rVV10": [0.8, 0.8, 6.8, 8.1, 8.9], "optB88-vdW": [0.65, 0.65, 8.3, 9.3, 10.0], "RPBE": [0.23, 0.23, 12.8, 13.0, 13.1], "log10_prefactor": 15.1}, {"step": "H2O* → OH* + H*", "rev-vdW-DF2": [-0.49, 0.64, 7.2, 8.0, 8.6], "r²SCAN+rVV10": [-0.58, 0.65, 7.1, 8.0, 8.6], "optB88-vdW": [-0.49, 0.69, 6.6, 7.6, 8.2], "RPBE": [-0.4, 0.86, 4.8, 6.1, 6.9], "bonds_at_the_saddle": "O–H 1.38 Å", "log10_prefactor": 13.7}], "CH2CHCH2*": [{"step": "CH2CHCH2* → CH2CHCH* + H*", "values": "as above"}], "CO*": [{"step": "CO* → C* + O*", "rev-vdW-DF2": [0.45, 1.7, -5.8, -2.8, -0.6], "r²SCAN+rVV10": [0.34, 1.67, -5.5, -2.5, -0.4], "optB88-vdW": [0.59, 1.78, -6.7, -3.5, -1.2], "RPBE": [0.75, 2.07, -9.8, -6.0, -3.4], "bonds_at_the_saddle": "C–O 2.04 Å", "log10_prefactor": 12.2}, {"step": "CO* → CO(g)", "values": "as above"}]}, "the_precursor_alone": {"about": "One dose and purge of the precursor on the clean face at 400 °C, in rev-vdW-DF2's simulation.", "gases_given_off_less_taken_up_per_nm2": {"CO(g)": 16, "H2(g)": 11, "Rh(CH2CHCH2)(CO)2(g)": -8.1, "CH3CHCH2(g)": 2.6, "C2H2(g)": 0.73}, "left_on_each_nm2": {"C2*": 6.6, "C*": 1.5}, "one_of_its_routes": "Rh(CH2CHCH2)(CO)2(g) → Rh(s) + 5/6 CH3CHCH2(g) + 2 CO(g) + 1/4 C2*", "steps": [{"step": "Rh(CH2CHCH2)(CO)2(g) → Rh(CH2CHCH2)(CO)2*", "values": "as above"}, {"step": "Rh(CH2CHCH2)(CO)2* → Rh(CH2CHCH2)(CO)* + CO*", "values": "as above"}, {"step": "Rh(CH2CHCH2)(CO)* → Rh(CH2CHCH2)* + CO*", "values": "as above"}, {"step": "Rh(CH2CHCH2)* → Rh* + CH2CHCH2*", "values": "as above"}, {"step": "CH2CHCH2* → CH2CHCH* + H*", "times": "1/6", "values": "as above"}, {"step": "CH2CHCH* → CHCHCH* + H*", "times": "1/6", "values": "as above"}, {"step": "CHCHCH* → CHCHC* + H*", "times": "1/6", "values": "as above"}, {"step": "CHCHC* → CCHC* + H*", "times": "1/6", "values": "as above"}, {"step": "CCHC* → CHC* + C*", "times": "1/6", "values": "as above"}, {"step": "CHC* → C2* + H*", "times": "1/6", "values": "as above"}, {"step": "CH2CHCH2* + H* → CH3CHCH2*", "times": "5/6", "values": "as above"}, {"step": "CH3CHCH2* → CH3CHCH2(g)", "times": "5/6", "values": "as above"}, {"step": "CO* → CO(g)", "times": "2", "values": "as above"}, {"step": "2 C* → C2*", "times": "1/12", "rev-vdW-DF2": [0.57, 2.02, -8.1, -4.4, -1.8], "r²SCAN+rVV10": [0.72, 2.25, -10.6, -6.4, -3.5], "optB88-vdW": [0.42, 1.91, -7.0, -3.4, -1.0], "RPBE": [0.5, 1.9, -6.9, -3.4, -0.9], "bonds_at_the_saddle": "C–C 1.93 Å", "log10_prefactor": 13.3}, {"step": "Rh* → Rh(s)", "values": "as above"}]}, "by_thermodynamics": {"about": "Each reactant's most favourable overall reaction by itself or with the film, whatever its rate, among the calculated solids and this network's gases, by rev-vdW-DF2's free energy at 300 °C.", "Rh(CH2CHCH2)(CO)2": {"reaction": "Rh(CH2CHCH2)(CO)2(g) → Rh(s) + 11/4 C(s) + CO2(g) + 5/4 CH4(g)", "electronic energy, and free energy at 200, 300 and 400 °C with each gas at 1 bar, in eV": {"rev-vdW-DF2": [-2.98, -3.39, -3.47, -3.55], "r²SCAN+rVV10": [-3.1, -3.51, -3.59, -3.67], "optB88-vdW": [-2.92, -3.33, -3.41, -3.49], "RPBE": [-2.18, -2.58, -2.67, -2.74]}, "agreement": "The functionals agree on the sign at 300 °C, where they differ by up to 0.92 eV, or 28% of its mean size."}, "H2O": "none"}, "decomposition_in_the_gas": {"method": "Single points in Gaussian bases in our DFT code, on PBE0-D3(BJ) structures, for the single steps that a search with the learned potential OrbMol-v2 found likeliest. Saddles have transition-state theory's rates, and bonds that break without one a ceiling, from rejoining at every collision. The rates are for 10 Pa of the vapour in 100 Pa of N2, and are forward ones alone, so less is lost where the products rejoin. Surfaces, chains and routes of several steps aren't counted, and can be far faster. Against 5 measured rates of silanes' and aluminium alkyls' eliminations at high pressure, the rates were off by a mean factor of 18.1 in ωB97M-V, 19.8 in PBE0-D3(BJ) and 86.0 in r²SCAN-D4. As free-energy barriers, in ωB97M-V, 8 differences between them of over 0.2 eV (0.68 on average) were 29% off, and 100% had the right sign. So ωB97M-V missed our pass mark (tenfold, with differences under 50% off and 85% right in sign). No transition metal's rate was checked, nor the slowing at low pressure. These rates aren't in the simulation.", "Rh(CH2CHCH2)(CO)2": {"fastest_at_400_°C": "Rh(CH2CHCH2)(CO)2 → Rh(CH2CHCH2)(CO) + CO", "log10 of a ceiling on the calculated channels' forward rate per second at 200, 300 and 400 °C": {"ωB97M-V": [-1.3, 1.8, 3.7], "PBE0-D3(BJ)": [-3.8, 0.0, 2.5], "r²SCAN-D4": [-5.3, -1.3, 1.5], "ωB97M(2)": [-3.3, 0.4, 2.8], "CCSD(T)": [-2.2, 1.2, 3.3]}}, "H2O": {"fastest_at_400_°C": "H2O → OH + H", "log10 of a ceiling on the calculated channels' forward rate per second at 200, 300 and 400 °C": {"ωB97M-V": [-45.4, -36.0, -29.4], "PBE0-D3(BJ)": [-44.1, -35.0, -28.5], "r²SCAN-D4": [-44.1, -34.9, -28.5], "ωB97M(2)": [-45.7, -36.3, -29.6], "CCSD(T)": [-45.7, -36.3, -29.6]}}}}, "simulated_growth": {"about": "Simulated every 25 °C. Growth is the metal's atoms a nm² in the last cycle, and counts from 0.15. It's unlimited, as in chemical vapour deposition, if it's over 30 or if a dose of the precursor by itself still deposits over a quarter as much after 200 to 1,900 s of it, on the shared steps, which lack any traps or routes that this cycle's add. That deposit may then still be changing, by tenfold or more. What one reactant deposits otherwise is named at about that share, and etching is a net loss of the metal. Such rates assume an endless supply of gas. Self-limited growth needn't be saturated, since the cycle may clear the residues that stop a reactant by itself. A window is where growth is self-limited, the metal's share of the deposit is within 9 at.% of the film's, the precursor doesn't go on depositing with its residues, and no foreign solid is named. One is named only if it's favoured at the end of every dose (in unlimited growth, of the precursor's), among the elements and the incomplete set of compounds, nearly all binary, that were calculated. The face also has to hold over one atom a nm² of each of its foreign elements, even if only in whole ligands, so a solid may be favoured within a window too. Of several, the one that gains most for each of its atoms is named, though another may be more stable. All four functionals put every checked deposition from a halide, a carbonyl or RuO4 too far uphill, by about half of its enthalpy's mean size, so a lack of growth, or etching, may be false even where they agree.", "doubt": "In the model all sites are alike, and each fragment and top has the best place that was found, so on this face every site can act as the step's edge, and the terraces have no paths of their own. As the precursor lands, a ligand already lets go of much of its hold on the metal, so its binding includes that, and its first barriers aren't those of the whole molecule. Whether a search finds such a form is partly chance, and can make similar precursors' binding differ by over 2 eV. The precursor's carbon has no sink in the model's main runs, so any that stays shuts the face, and limits the growth by assumption. A lack of deposition by the precursor alone, or a window's upper end, is therefore no sign that it's stable. In the other limit, if its carbon can also become graphite with no barrier, which may be too easy, the precursor alone first goes on depositing at 200 °C in rev-vdW-DF2. Only bare C atoms and chains become graphite, so any other fragments can jam the face, and delay that by over 100 K. Whether rev-vdW-DF2 has a window rests on which adsorbates are assumed to crowd each other.", "rev-vdW-DF2": {"°C": [100, 150, 200, 250, 300, 350, 400], "Rh in a cycle": [0.09, 0.082, 2.2, 11, 16, 13, 9.0], "Rh from the precursor alone, with no sink for its carbon": [0.0062, 0, 0.0073, 0.011, 0.0099, 0.02, 0.071], "Rh from the precursor alone, if its residues can form solids, and its carbon graphite, with no barrier": [0.0062, 0.011, 4.7, 12, 86, 660, 3700], "still_changing_in_the_last_cycle": "125 °C", "earlier_cycles_that_did_grow_where_the_last_doesn't,_if_ten_or_more": {"125 °C": 37, "150 °C": 22}, "C left in broken ligands by its first dose": [8.6, 8.7, 9.7, 12, 14, 14, 15], "at_150_°C_where_the_cycles_give_no_growth": {"left_on_each_nm2": {"O*": 4.5, "CCHC*": 4.3}, "most_limiting_step": "None was found within a few cycles, but making CH2CHCH2* + H* → CH3CHCH2* ten times faster both ways helps later. Over the last 20 of 200 more cycles the mean growth is 0.2 with that haste, and 0.081 without. No other step was followed so long."}}, "r²SCAN+rVV10": {"°C": [100, 150, 200, 250, 300, 350, 400], "Rh in a cycle": [0.025, 0.13, 0.32, 3.7, 20, 17, 14], "Rh from the precursor alone, with no sink for its carbon": [0, 0.029, 0.027, 0.015, 0.01, 0.0099, 0.024], "Rh from the precursor alone, if its residues can form solids, and its carbon graphite, with no barrier": [0, 0.029, 0.22, 7.3, 53, 630, 4600], "still_changing_in_the_last_cycle": "125 to 150 °C", "earlier_cycles_that_did_grow_where_the_last_doesn't,_if_ten_or_more": {"125 °C": 46, "150 °C": 67}, "C left in broken ligands by its first dose": [9.6, 8.5, 9.3, 10, 13, 14, 15], "at_150_°C_where_the_cycles_give_no_growth": {"left_on_each_nm2": {"O*": 3.6, "CCHC*": 2.6, "CHCHC*": 1.9, "H*": 0.18}, "most_limiting_step": "None was found within a few cycles, but making CH2CHCH2* + H* → CH3CHCH2* ten times faster both ways helps later. Over the last 20 of 200 more cycles the mean growth is 0.18 with that haste, and 0.1 without. No other step was followed so long."}}, "optB88-vdW": {"outcomes": {"50 to 200 °C": "no growth of Rh, with solid C favoured", "225 to 325 °C": "self-limited growth", "350 to 650 °C": "unlimited growth, with solid C favoured"}, "°C": [100, 150, 200, 250, 300, 350, 400], "Rh in a cycle": [0.099, 0.0069, 0.091, 9.9, 14, 18, 34], "Rh from the precursor alone, with no sink for its carbon": [0.005, 0.027, 0.029, 0.038, 0.82, 5.9, 24], "Rh from the precursor alone, if its residues can form solids, and its carbon graphite, with no barrier": [0.005, 0.029, 0.039, 1.6, 22, 95, 550], "still_changing_in_the_last_cycle": "125 °C", "earlier_cycles_that_did_grow_where_the_last_doesn't,_if_ten_or_more": {"100 °C": 14, "125 °C": 30, "150 °C": 14, "200 °C": 12}, "C left in broken ligands by its first dose": [5.3, 7.0, 9.3, 12, 13, 14, 14], "at_200_°C_where_the_cycles_give_no_growth": {"left_on_each_nm2": {"O*": 5.0, "CCHC*": 4.2}, "most_limiting_step": "CCHC* → CHC* + C*, in the dose and purge of H2O. Its barrier on the bare face is 1.21 eV. Made ten times faster both ways, it raises the growth a few cycles later from 0.091 to 0.31, the most of 20 tried that pile up no residue. Over the last 20 of 200 more cycles the mean growth is 0.31 with that haste, and 0.091 without."}}, "RPBE": {"°C": [100, 150, 200, 250, 300, 350, 400], "Rh in a cycle": [0.011, 0.24, 2.0, 12, 24, 16, 10], "Rh from the precursor alone, with no sink for its carbon": [0, 0.012, 0.011, 0, 0, 0.019, 0.069], "Rh from the precursor alone, if its residues can form solids, and its carbon graphite, with no barrier": [0, 0.035, 2.3, 35, 290, 2600, 14000], "still_changing_in_the_last_cycle": "50 to 75 and 125 °C", "earlier_cycles_that_did_grow_where_the_last_doesn't,_if_ten_or_more": {"50 °C": 26, "75 °C": 22, "100 °C": 18, "125 °C": 13}, "C left in broken ligands by its first dose": [3.9, 6.0, 11, 11, 11, 11, 10], "at_125_°C_where_the_cycles_give_no_growth": {"left_on_each_nm2": {"O*": 5.3, "CCHC*": 3.7}}}, "rev-vdW-DF2, if every adsorbate crowds every other": {"50 to 250 °C": "no growth of Rh, with solid C favoured", "275 to 650 °C": "unlimited growth, with solid C favoured"}}, "one_simulated_cycle": {"about": "Cycle 3 of rev-vdW-DF2's simulation at 300 °C, on each nm². Only the largest amounts are given.", "doses": [{"dose": "Rh(CH2CHCH2)(CO)2", "gases_given_off_less_taken_up": {"CO(g)": 32, "Rh(CH2CHCH2)(CO)2(g)": -16, "CH3CHCH2(g)": 10, "H2O(g)": 4.9, "H2(g)": 2.7, "C2H2(g)": 0.2, "CO2(g)": 0.11}, "left_after_its_purge": {"C2*": 5.4, "C*": 3.0}}, {"dose": "H2O", "gases_given_off_less_taken_up": {"H2(g)": 31, "H2O(g)": -31, "CO2(g)": 11, "CO(g)": 3.1}, "left_after_its_purge": {"O*": 6.4}}]}, "simulated_window_up_to_400_°C": {"rev-vdW-DF2": "200 to 400 °C", "r²SCAN+rVV10": "225 to 400 °C", "optB88-vdW": "225 to 325 °C", "RPBE": "275 to 400 °C", "agreement": "All have one, and share 275 to 325 °C.", "rev-vdW-DF2, if every adsorbate crowds every other": "none", "what the precursor's own deposition leaves of each window if its carbon can also become graphite with no barrier": {"rev-vdW-DF2": "none", "r²SCAN+rVV10": "none", "optB88-vdW": "225 to 250 °C", "RPBE": "none"}, "caveat": "Within rev-vdW-DF2's window, a long dose of the precursor by itself favours solid C. It might go on decomposing on that solid, which the model can't show, so a real window may end far lower.", "solids_within_a_cycle": "At 300 °C rev-vdW-DF2 favours solid C after Rh(CH2CHCH2)(CO)2, by 1.20 eV an atom. The model keeps such atoms on top, for another dose to remove, so a real film may be less pure, or that solid.", "self-limited growth, without the window's other conditions": {"rev-vdW-DF2": "175 to 400 °C", "r²SCAN+rVV10": "175 to 400 °C", "optB88-vdW": "225 to 325 °C", "RPBE": "150 to 400 °C"}}}